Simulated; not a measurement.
{"formula": "BaPuF6", "space_group": "Fm-3m", "property": "refractive index and optical absorption", "method": {"name": "r²SCAN by independent particles, moved to HSE06's gap, without excitons, local fields, phonons or spin–orbit coupling", "program": "dft", "known_error": "We have no test on magnets, and in our tests on 54 other crystals with direct gaps over 1.2 eV, it missed the refractive index measured below the gap by 3% on average."}, "notes": ["Spin–orbit coupling, which is left out, splits a partly filled f shell, and may change the gap and this spectrum markedly.", "The onsets share the error of HSE06's gap. We have no test on such magnets, and in our tests on four magnetic dioxides of actinides HSE06 missed the measured gap by 0.3 eV on average.", "The remaining notes are on the crystal's structure and ground state.", "A partly filled 5f shell has several states in r²SCAN, and a calculation can end in one that is up to 0.1 eV per atom above the lowest, with another gap and another ranking of the magnetic orders.", "r²SCAN puts the filled 5f levels of plutonium too high and the empty ones too low, so the real gap may be much wider than r²SCAN's, as it was by 1.5 to 2 eV in our tests of three dioxides.", "With spin–orbit coupling a gap in r²SCAN is usually too narrow, so it needn't be nearer the real one than the gap without.", "r²SCAN can choose the wrong magnetic order, or give one to a crystal that really has none."], "caution": "Some of these results are doubtful; see the notes after them.", "structure": {"cell": {"a": 9.487}, "sites": [["Ba", "4a", 0, 0, 0], ["Pu", "4b", 0.5, 0.5, 0.5], ["F", "24e", 0.2734, 0, 0]], "relaxed_in": "r²SCAN", "starting_structure": "a calculated one from the Alexandria database"}, "values": {"refractive_index_at_long_wavelengths": 1.36, "electronic_permittivity": 1.85, "refractive_index_at_589_nm": 1.37, "abbe_number": 78, "onset_of_direct_absorption_at_1_per_μm_eV": 7.72, "onset_above_band_gap_eV": 3.62, "onset_of_direct_absorption_at_10_per_μm_eV": 7.75, "direct_absorption_at_589_nm_per_μm": 0, "efficiency_of_an_ideal_solar_cell_0.5_μm_thick_by_direct_absorption_percent": 0.0}, "ground_state": {"method": "r²SCAN", "program": "dft", "energy_above_hull_meV_per_atom": 111, "magnetic_order": "ferromagnetic", "kind_of_order_is_decided_in_this_method": false}, "notes_on_the_results": {"notes": ["Every transition is moved up by 2.84 eV, which makes the least direct gap 4.10 eV, as in HSE06. That is also its band gap.", "The transition across r²SCAN's least direct gap, at L, is forbidden or nearly so: its Kane energy 2|p|²/m is under 0.01 eV. No transition at that point up to 3.0 eV higher has a mean Kane energy of 1 eV.", "Direct absorption that is under 1 per μm, but can still matter in a thick piece, begins at the least direct gap of 4.10 eV.", "Up to 11 eV, the mean ε₂, smoothed by 0.1 eV, has peaks of 0.66 at 7.8 eV, 1.8 at 9.5 eV, 1.9 at 9.9 eV and 0.73 at 10.7 eV.", "The shift exceeds the gap that it corrects, so the strength of the absorption near the edge is uncertain. Where that absorption is strong, the index is uncertain too, even at long wavelengths. In a magnet one shift for all transitions is crude, and those within an ion's own shell, which colour many such crystals, are missing. With Pu, spin–orbit coupling could lower the edge by anything from almost nothing to about 1.2 eV, and no value from this spectrum is corrected for that. If p, d or f levels of Pu form a band edge, spin–orbit coupling mixes them, which can brighten a weak or forbidden transition, though not one that parity forbids. r²SCAN misplaces the f levels of Pu, so the transitions from or to them are unreliable.", "The remaining notes are on the crystal's structure and ground state.", "The crystal lies 111 meV per atom above another structure of this formula, one from our own calculations in space group Cmme.", "The ground state's moments on plutonium are the spins alone, without the orbital moments that spin–orbit coupling brings. The real moments on plutonium, and their order, may be quite different, or they may vanish.", "The magnetic order is undecided, since the lowest states are too close to rank with confidence."]}, "run_times": {"this_property": ["HSE06 single point with band energies, 2 runs (8 atoms, 3×3×3 k-mesh, bands at 3 k-points, spin-polarised): 30 to 36 s each on 16 vCPUs (Intel Xeon).", "PBEsol+U single point, 2 runs (8 atoms, 16 k-points, spin-polarised): 5 to 7 s each on 4 vCPUs (Intel Xeon).", "PBEsol+U search for the lowest filling of the orbitals (8 atoms, 16 k-points, spin-polarised, light settings): 10 s on 4 vCPUs (Intel Xeon).", "r²SCAN single point with independent-particle optics, 2 runs (8 atoms, 6×6×6 k-mesh, spin-polarised): 33 s (1 k-point for the optics, 30 empty bands) and 4.0 min (56 empty bands, k·p interpolation between the k-points) on 4 vCPUs (Intel Xeon).", "Together these used 37 vCPU-minutes."]}}